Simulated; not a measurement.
{"formula": "Ca2HfTaAs4", "space_group": "P2/m", "property": "electric field gradients and quadrupole couplings", "method": {"name": "r²SCAN", "program": "dft", "known_error": "In our tests on 74 crystals, 83 quadrupole couplings of various elements lay typically 10% from the measured ones, and within 25% four times in five, though small ones can be far off."}, "notes": ["The gradients are for atoms at rest. Vzz is the tensor's principal value of largest size. A coupling is the size of eQVzz/h, for the isotope's tabulated quadrupole moment Q (Stone, IAEA, INDC(NDS)-0833, 2021). A site's number counts its element's sites in the structure's order.", "Spin–orbit coupling is left out, which can move the gradients at and beside Hf and Ta. In our tests it moved some heavy elements' by next to nothing, and Bi's in Bi₂Se₃ by over half."], "caution": "Some of these results are doubtful; see the notes after them.", "values": {"sites": {"Ca1": {"Vzz_1e21_V_per_m2": -0.21, "asymmetry": 0.63, "isotope": "43Ca", "quadrupole_coupling_size_MHz": 0.212, "highest_NQR_line_MHz": 0.043}, "Ca2": {"Vzz_1e21_V_per_m2": -0.22, "asymmetry": 0.93, "isotope": "43Ca", "quadrupole_coupling_size_MHz": 0.214, "highest_NQR_line_MHz": 0.042}, "Hf": {"Vzz_1e21_V_per_m2": -8.71, "asymmetry": 0.53, "isotope": "177Hf", "quadrupole_coupling_size_MHz": 710, "highest_NQR_line_MHz": 148}, "Ta": {"Vzz_1e21_V_per_m2": -9.94, "asymmetry": 0.63, "isotope": "181Ta", "quadrupole_coupling_size_MHz": 762, "highest_NQR_line_MHz": 156}, "As1": {"Vzz_1e21_V_per_m2": -2.84, "asymmetry": 0.82, "Vzz_axis": "at 70° to its shortest bond (to Ta)", "isotope": "75As", "quadrupole_coupling_size_MHz": 21.3, "highest_NQR_line_MHz": 11.8}, "As2": {"Vzz_1e21_V_per_m2": -3.26, "asymmetry": 0.56, "Vzz_axis": "along c", "isotope": "75As", "quadrupole_coupling_size_MHz": 24.5, "highest_NQR_line_MHz": 12.9}}}, "structure": {"cell": {"a": 6.695, "b": 3.857, "c": 7.127, "beta": 108.11}, "sites": [["Ca", "1a", 0, 0, 0], ["Ca", "1e", 0.5, 0.5, 0], ["Hf", "1f", 0, 0.5, 0.5], ["Ta", "1g", 0.5, 0, 0.5], ["As", "2m", 0.2466, 0, 0.7233], ["As", "2n", 0.2652, 0.5, 0.2792]], "relaxed_in": "r²SCAN", "starting_structure": "a calculated one from the Alexandria database"}, "ground_state": {"method": "r²SCAN", "program": "dft", "energy_above_hull_meV_per_atom": 43, "magnetic_order": "none"}, "notes_on_the_results": {"notes": ["By Löwdin's projections, As1's p orbital along the axis of Vzz holds 1.37 electrons, and the two across it 1.32 each on average; As2's p orbital along the axis of Vzz holds 1.36 electrons, and the two across it 1.31 each on average. These counts move charge from anions to cations, so they compare only between sites with like neighbours, and to about 0.03 electron. In our tests an imbalance of under 0.2 electron followed the gradient poorly.", "At Ca1, Ca2, Hf and Ta, a coarser mesh of k-points may change the gradient by up to a quarter, or by 0.04 × 10²¹ V/m² where it is small.", "Where the asymmetry is near 1, Vzz's sign and axis say little."]}, "run_times": {"this_property": ["r²SCAN single point with electric field gradients, 2 runs (8 atoms): 16 s (1,080 k-points) and 39 s (2,340 k-points) on 16 vCPUs (AMD EPYC).", "r²SCAN single point (8 atoms, 490 k-points): 16 s on 16 vCPUs (AMD EPYC).", "Together these used 19 vCPU-minutes."]}}